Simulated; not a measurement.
{"formula": "Mg3Sb2", "space_group": "C2/m", "property": "effective masses", "method": {"name": "r²SCAN+rVV10 without spin–orbit coupling or phonons, as the bare bands' conductivity masses, averaged over each edge's carriers at 300 K", "program": "The DFT code and BoltzTraP2 26.3.1", "known_error": "In our tests against HSE06 with spin–orbit coupling, r²SCAN's mean masses were 8% off for the electrons of 12 semiconductors and 13% off for the holes of nine, which were mostly too light."}, "notes": ["A carrier's mass is the harmonic mean over directions.", "The distance to the next band is the least at one k-point, among the states within 0.1 eV of the edge.", "Spin–orbit coupling on its heavy atoms can change the masses markedly.", "Coordinates of k are in the reciprocal axes of the conventional cell.", "The remaining notes are on the crystal's structure and ground state.", "Without spin–orbit coupling, a narrow gap in r²SCAN+rVV10 of a compound of Sb, Te, Hg or Tl can be too wide as well as too narrow.", "With spin–orbit coupling a gap in r²SCAN+rVV10 is usually too narrow, so it needn't be nearer the real one than the gap without."], "caution": "The crystal's structure or ground state is in some doubt; see the notes after the results.", "structure": {"cell": {"a": 17.412, "b": 4.432, "c": 10.698, "beta": 101.38}, "sites": [["Mg", "2a", 0, 0, 0], ["Mg", "4i", 0.0298, 0, 0.6622], ["Mg", "4i", 0.2894, 0, 0.3869], ["Mg", "4i", 0.3203, 0, 0.0219], ["Mg", "4i", 0.3742, 0, 0.7173], ["Sb", "4i", 0.132, 0, 0.4841], ["Sb", "4i", 0.1899, 0, 0.1462], ["Sb", "4i", 0.4657, 0, 0.1761]], "relaxed_in": "r²SCAN+rVV10", "starting_structure": "a calculated one from the Alexandria database"}, "values": {"electron_mass_mₑ": 0.29, "electron_masses_by_direction_mₑ": {"along c": 0.22, "along b": 0.31, "normal to the bc plane": 0.35}, "electron_density_of_states_mass_mₑ": 0.78, "effective_density_of_conduction_states_at_300_K_per_cm3": 1.7e+19, "conduction_bottom_at": "near k = (0.13, 0.44, 0.27)", "distance_to_the_next_conduction_band_eV": 0.26, "hole_mass_mₑ": 0.4, "hole_masses_by_direction_mₑ": {"at 22° from [10−1]": 0.16, "at 5° from [101]": 1.4, "along b": 2.4}, "hole_density_of_states_mass_mₑ": 1.1, "effective_density_of_valence_states_at_300_K_per_cm3": 3e+19, "valence_top_at": "near k = (0, 0.08, 0)", "distance_to_the_next_valence_band_eV": 0.15}, "measured": ["Measured on Mg3Sb2 (P-3m1): hole mass 0.57 m_e (approximate).", "Measured on Mg3Sb2 (P-3m1): hole mass 0.9 m_e (single crystal, in the basal plane, 20 K, ARPES band curvature along Gamma-K).", "Measured on Mg3Sb2 (hexagonal, P-3m1): hole mass 0.57 m_e (density-of-states)."], "ground_state": {"method": "r²SCAN+rVV10", "program": "dft", "energy_above_hull_meV_per_atom": 33, "magnetic_order": "none"}, "notes_on_the_results": {"notes": ["The remaining notes are on the crystal's structure and ground state.", "The crystal lies 33 meV per atom above another structure of this formula, one from the Materials Project in space group Ia-3.", "Another structure of this formula, a measured one (COD 1539534) in space group P-3m1, lies 26 meV per atom below the crystal."]}, "run_times": {"this_property": ["r²SCAN+rVV10 single point with band energies, 7 runs (15 atoms, 60 k-points): from 5 s (bands at 1 k-point) to 45 s (bands at 262 k-points) on 16 vCPUs (Intel Xeon), summing to 2.9 min.", "BoltzTraP2, band interpolation and Boltzmann transport (15 atoms, 6 bands, 804 irreducible k-points): 28 s on 4 vCPUs (AMD EPYC).", "Together these used 49 vCPU-minutes."]}}